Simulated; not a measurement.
{"formula": "Y3Ni4Ge4", "space_group": "Immm", "property": "Bader charges", "method": {"name": "r²SCAN, with Bader's analysis of the density", "program": "our DFT code", "known_error": "In our tests on over 100 crystals, our DFT code's and VASP's mean charges of an element differed by 0.01 e in the median, and by about 0.3 e at most, in perchlorates, where our DFT code's match a calculation with all the electrons."}, "notes": ["Sites are numbered by element in the order of the structure's list, and are given only where an element's atoms differ by 0.05 e or more.", "A Bader charge is not an oxidation state: in a salt it's usually smaller, and in an alloy it also counts how the atoms share the space.", "Our own script averages the atoms' charges, and gives any maximum of the density on a bond between two like atoms of a non-metal or metalloid to those atoms.", "Electrons between the atoms, as in an electride, count as an atom's unless the density has a maximum there."], "structure": {"cell": {"a": 4.069, "b": 6.687, "c": 13.469}, "sites": [["Y", "2a", 0, 0, 0], ["Y", "4j", 0.5, 0, 0.3705], ["Ni", "8l", 0, 0.3051, 0.3215], ["Ge", "4h", 0, 0.1932, 0.5], ["Ge", "4i", 0, 0, 0.2176]], "relaxed_in": "r²SCAN", "starting_structure": "a calculated one from the Alexandria database"}, "values": {"mean_charges_e": {"Y": 1.66, "Ni": -0.38, "Ge": -0.87}, "charges_of_unlike_sites_e": {"Ge1": -1.19, "Ge2": -0.55}, "mean_basin_volumes_Å3": {"Y": 14.5, "Ni": 14.6, "Ge": 20.4}}, "ground_state": {"method": "r²SCAN", "program": "our DFT code", "energy_above_hull_meV_per_atom": 26, "magnetic_order": "none"}, "notes_on_the_results": {"notes": ["The remaining notes are on the crystal's structure and ground state.", "Another structure of this formula, one built by analogy with a form of Pr₃Ni₄Ge₄, in space group Immm too but with its atoms arranged differently, lies 19 meV per atom below the crystal."]}, "run_times": {"this_property": ["Our DFT code, r²SCAN single point with Bader charges (11 atoms, 480 k-points): 47 s on 4 vCPUs (AMD EPYC)."]}}